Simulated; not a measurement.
{"formula": "Li6FeCl8", "space_group": "I4/mmm", "property": "band gap and magnetic moments under pressure", "method": {"name": "r²SCAN+U (U = 2.5 eV on Fe), from cells of slightly less and more volume with the shape and atoms relaxed, at 0 K", "program": "dft", "known_error": "In our tests of r²SCAN on nine mostly stiff crystals without moments, the gap's dE/d ln V was on average 1.0 eV from the measured one and its dE/dP 7 meV per GPa, though a soft crystal's error per GPa can be many times that, and those tests say nothing of a magnet's slopes."}, "notes": ["The remaining notes are on the crystal's structure and ground state.", "In our tests on five chlorides and bromides, the gap in r²SCAN with a U was up to 1.5 eV too narrow.", "r²SCAN+U can choose the wrong magnetic order, or give one to a crystal that really has none.", "With a U, an order of the d orbitals can distort a crystal far more than it really does."], "structure": {"cell": {"a": 7.243, "c": 10.289}, "sites": [["Li", "4c", 0, 0.5, 0], ["Li", "8f", 0.25, 0.25, 0.25], ["Fe", "2a", 0, 0, 0], ["Cl", "4d", 0, 0.5, 0.25], ["Cl", "4e", 0, 0, 0.2433], ["Cl", "8h", 0.242, 0.242, 0]], "relaxed_in": "r²SCAN+U (U = 2.5 eV on Fe)", "starting_structure": "a calculated one from the Materials Project"}, "values": {"gap_slope_with_pressure_meV_per_GPa": null, "gap_slope_with_log_volume_eV": null, "least_direct_gap_slope_with_log_volume_eV": null, "log_moment_slope_with_log_volume": null, "hydrostatic_bulk_modulus_GPa": null}, "ground_state": {"method": "r²SCAN+U", "program": "dft", "energy_above_hull_meV_per_atom": 2, "band_gap_eV": 3.27, "magnetic_order": "antiferromagnetic"}, "notes_on_the_results": {"notes": ["Under pressure the cell's shape doesn't follow smoothly, so the numbers that follow may be far off, and don't count as results. With 2% less and more volume (steps of 0.02 in ln V), and the shape and atoms relaxed, in the same magnetic order, the pressure changes by +4.25 and −3.03 GPa, which is a bulk modulus of 182 GPa. Each 1% of volume changes a by 0.32% and c by 0.36%. The r²SCAN+U gap changes by +202 meV when squeezed and by +194 meV when stretched. Those make no single slope. The squeezed side alone gives a dE/d ln V of −10.10 eV and the stretched side 9.70, and neither counts as a result. The least direct gap changes by +209 meV when squeezed and by +193 meV when stretched. Those make no single slope. The squeezed side alone gives a dE/d ln V of −10.44 eV and the stretched side 9.64, and neither counts as a result. The integral of the spin density's size, which is 0.27 μB per atom, changes by +0.14% when squeezed and by +0.25% when stretched, so d ln m/d ln V is 0.03.", "The remaining notes are on the crystal's structure and ground state.", "The crystal's structure is within 0.1 Å of space group Fm-3m.", "The crystal's relaxation began in space group Fm-3m with 15 atoms in the primitive cell, and didn't keep that symmetry.", "The spins lie 7.2 Å or more apart and hardly couple, so they would be paramagnetic at all but the lowest temperatures."]}, "run_times": {"this_property": ["r²SCAN+U relaxation in a fixed cell, 9 runs (30 atoms, 72 k-points, spin-polarised): from 26 s (1 step) to 5.7 min (5 steps) on 16 vCPUs (AMD EPYC), summing to 21 min.", "r²SCAN+U single point with band energies, 3 runs (30 atoms, 72 k-points, bands at 15 k-points, spin-polarised): 24 to 39 s each on 16 vCPUs (AMD EPYC), summing to 98 s.", "Together these used 6.0 vCPU-hours."]}}